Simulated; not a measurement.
{"series": "recombinative desorption, as the site changes (reaction: H* + H* → H₂(g); crystal: Ge; face: (001)-2×1; cover of the other sites: none; strain: strained by −3.0% in its plane)", "what_changes": "the site", "about": "These values are gathered from the members' own records, and the series may have further members that aren't given here. A pair of members is compared in the methods that have both. The methods disagree on it if two put it in opposite orders, each by more than any stated margin, and it's otherwise too close to tell if one is within that margin. Signs are counted likewise. A percentage is null where the mean size is within the margin. Agreement between methods doesn't show that they're right.", "quantities": [{"quantity": "the barrier from the lowest earlier minimum on the surface to the saddle, in eV", "methods_and_checks": ["Plane-wave PAW DFT on slabs in the DFT code, with no zero-point terms. A learned potential proposed the structures, r²SCAN+rVV10 converged them, and any other method is a single point on those. This sort of step missed our check against measurements. Against 6 measured barriers to the desorption of H₂ from Si, Ge and diamond, and of HCl and HBr from Ge, with zero-point terms added and the lowest of our mechanisms for each, r²SCAN+rVV10 was off by 0.33 eV on average (15% of their mean size), and too high in 4. On the same structures the error was 0.34 eV (15%) in HSE06-D3(BJ), 0.43 eV (19%) in rev-vdW-DF2, 0.49 eV (21%) in RPBE. Of 8 differences over 0.3 eV between those cases, r²SCAN+rVV10 had the right sign in 8, and was off by 0.63 eV (39%) on average. Most of the references rest on desorption peaks with an assumed prefactor, and are uncertain by about 15%. The largest misses, on diamond, are each for one mechanism. RPBE has no dispersion term, so can put a state that dispersion binds, as it does a large adsorbed molecule, far too high. The methods' agreement is therefore also counted without it."], "members": [{"member": "at neighbouring atoms of two dimers in one row (Ge–H and Ge–H)", "note": "Its own record lists a doubt. The program warned of one of its states in HSE06-D3(BJ).", "r²SCAN+rVV10": 1.82, "HSE06-D3(BJ)": 1.97, "rev-vdW-DF2": 0.95, "RPBE": 0.92}, {"member": "at the two atoms of one dimer (Ge–H and Ge–H)", "note": "Its own record lists a doubt.", "r²SCAN+rVV10": 1.97, "HSE06-D3(BJ)": 1.97, "rev-vdW-DF2": 1.69, "RPBE": 1.73}], "agreement": {"margin": 0.03, "all methods but RPBE": {"on_each_member's_sign": {"agree": 2, "disagree": 0}, "on_each_pair's_order": {"agree": 0, "disagree": 0, "too_close_to_tell": 1}}, "all methods": {"on_each_member's_sign": {"agree": 2, "disagree": 0}, "on_each_pair's_order": {"agree": 0, "disagree": 0, "too_close_to_tell": 1}}, "HSE06-D3(BJ) against r²SCAN+rVV10": {"on_each_member's_sign": {"agree": 2, "disagree": 0}, "on_each_pair's_order": {"agree": 0, "disagree": 0, "too_close_to_tell": 1}, "mean_difference": 0.075, "mean_absolute_difference_as_percent_of_the_mean_size": 4.0, "mean_absolute_difference_in_changes_between_members_as_percent_of_their_mean_size": 100.0}, "rev-vdW-DF2 against r²SCAN+rVV10": {"on_each_member's_sign": {"agree": 2, "disagree": 0}, "on_each_pair's_order": {"agree": 1, "disagree": 0}, "mean_difference": -0.575, "mean_absolute_difference_as_percent_of_the_mean_size": 30.3, "mean_absolute_difference_in_changes_between_members_as_percent_of_their_mean_size": 393.3}, "RPBE against r²SCAN+rVV10": {"on_each_member's_sign": {"agree": 2, "disagree": 0}, "on_each_pair's_order": {"agree": 1, "disagree": 0}, "mean_difference": -0.57, "mean_absolute_difference_as_percent_of_the_mean_size": 30.1, "mean_absolute_difference_in_changes_between_members_as_percent_of_their_mean_size": 440.0}}}, {"quantity": "the largest rise on the whole way from the reactants to the products, any desorption included, in eV", "methods_and_checks": ["Plane-wave PAW DFT on slabs in the DFT code, with no zero-point terms. A learned potential proposed the structures, r²SCAN+rVV10 converged them, and any other method is a single point on those. This sort of step missed our check against measurements. Against 6 measured barriers to the desorption of H₂ from Si, Ge and diamond, and of HCl and HBr from Ge, with zero-point terms added and the lowest of our mechanisms for each, r²SCAN+rVV10 was off by 0.33 eV on average (15% of their mean size), and too high in 4. On the same structures the error was 0.34 eV (15%) in HSE06-D3(BJ), 0.43 eV (19%) in rev-vdW-DF2, 0.49 eV (21%) in RPBE. Of 8 differences over 0.3 eV between those cases, r²SCAN+rVV10 had the right sign in 8, and was off by 0.63 eV (39%) on average. Most of the references rest on desorption peaks with an assumed prefactor, and are uncertain by about 15%. The largest misses, on diamond, are each for one mechanism. RPBE has no dispersion term, so can put a state that dispersion binds, as it does a large adsorbed molecule, far too high. The methods' agreement is therefore also counted without it."], "members": [{"member": "at neighbouring atoms of two dimers in one row (Ge–H and Ge–H)", "note": "Its own record lists a doubt. The program warned of one of its states in HSE06-D3(BJ).", "r²SCAN+rVV10": 1.82, "HSE06-D3(BJ)": 1.97, "rev-vdW-DF2": 0.95, "RPBE": 0.92}, {"member": "at the two atoms of one dimer (Ge–H and Ge–H)", "note": "Its own record lists a doubt.", "r²SCAN+rVV10": 1.97, "HSE06-D3(BJ)": 1.97, "rev-vdW-DF2": 1.69, "RPBE": 1.73}], "agreement": {"margin": 0.03, "all methods but RPBE": {"on_each_member's_sign": {"agree": 2, "disagree": 0}, "on_each_pair's_order": {"agree": 0, "disagree": 0, "too_close_to_tell": 1}}, "all methods": {"on_each_member's_sign": {"agree": 2, "disagree": 0}, "on_each_pair's_order": {"agree": 0, "disagree": 0, "too_close_to_tell": 1}}, "HSE06-D3(BJ) against r²SCAN+rVV10": {"on_each_member's_sign": {"agree": 2, "disagree": 0}, "on_each_pair's_order": {"agree": 0, "disagree": 0, "too_close_to_tell": 1}, "mean_difference": 0.075, "mean_absolute_difference_as_percent_of_the_mean_size": 4.0, "mean_absolute_difference_in_changes_between_members_as_percent_of_their_mean_size": 100.0}, "rev-vdW-DF2 against r²SCAN+rVV10": {"on_each_member's_sign": {"agree": 2, "disagree": 0}, "on_each_pair's_order": {"agree": 1, "disagree": 0}, "mean_difference": -0.575, "mean_absolute_difference_as_percent_of_the_mean_size": 30.3, "mean_absolute_difference_in_changes_between_members_as_percent_of_their_mean_size": 393.3}, "RPBE against r²SCAN+rVV10": {"on_each_member's_sign": {"agree": 2, "disagree": 0}, "on_each_pair's_order": {"agree": 1, "disagree": 0}, "mean_difference": -0.57, "mean_absolute_difference_as_percent_of_the_mean_size": 30.1, "mean_absolute_difference_in_changes_between_members_as_percent_of_their_mean_size": 440.0}}}, {"quantity": "the reaction energy, in eV", "methods_and_checks": ["Plane-wave PAW DFT on slabs in the DFT code, with no zero-point terms. A learned potential proposed the structures, r²SCAN+rVV10 converged them, and any other method is a single point on those. This sort of step missed our check against measurements. Against 6 measured barriers to the desorption of H₂ from Si, Ge and diamond, and of HCl and HBr from Ge, with zero-point terms added and the lowest of our mechanisms for each, r²SCAN+rVV10 was off by 0.33 eV on average (15% of their mean size), and too high in 4. On the same structures the error was 0.34 eV (15%) in HSE06-D3(BJ), 0.43 eV (19%) in rev-vdW-DF2, 0.49 eV (21%) in RPBE. Of 8 differences over 0.3 eV between those cases, r²SCAN+rVV10 had the right sign in 8, and was off by 0.63 eV (39%) on average. Most of the references rest on desorption peaks with an assumed prefactor, and are uncertain by about 15%. The largest misses, on diamond, are each for one mechanism. RPBE has no dispersion term, so can put a state that dispersion binds, as it does a large adsorbed molecule, far too high. The methods' agreement is therefore also counted without it."], "members": [{"member": "at neighbouring atoms of two dimers in one row (Ge–H and Ge–H)", "note": "Its own record lists a doubt.", "r²SCAN+rVV10": 0.83, "HSE06-D3(BJ)": 0.72, "rev-vdW-DF2": 0.27, "RPBE": 0.12}, {"member": "at the two atoms of one dimer (Ge–H and Ge–H)", "note": "Its own record lists a doubt.", "r²SCAN+rVV10": 1.2, "HSE06-D3(BJ)": 1.17, "rev-vdW-DF2": 0.78, "RPBE": 0.64}], "agreement": {"margin": 0.03, "all methods but RPBE": {"on_each_member's_sign": {"agree": 2, "disagree": 0}, "on_each_pair's_order": {"agree": 1, "disagree": 0}}, "all methods": {"on_each_member's_sign": {"agree": 2, "disagree": 0}, "on_each_pair's_order": {"agree": 1, "disagree": 0}}, "HSE06-D3(BJ) against r²SCAN+rVV10": {"on_each_member's_sign": {"agree": 2, "disagree": 0}, "on_each_pair's_order": {"agree": 1, "disagree": 0}, "mean_difference": -0.07, "mean_absolute_difference_as_percent_of_the_mean_size": 6.9, "mean_absolute_difference_in_changes_between_members_as_percent_of_their_mean_size": 21.6}, "rev-vdW-DF2 against r²SCAN+rVV10": {"on_each_member's_sign": {"agree": 2, "disagree": 0}, "on_each_pair's_order": {"agree": 1, "disagree": 0}, "mean_difference": -0.49, "mean_absolute_difference_as_percent_of_the_mean_size": 48.3, "mean_absolute_difference_in_changes_between_members_as_percent_of_their_mean_size": 37.8}, "RPBE against r²SCAN+rVV10": {"on_each_member's_sign": {"agree": 2, "disagree": 0}, "on_each_pair's_order": {"agree": 1, "disagree": 0}, "mean_difference": -0.635, "mean_absolute_difference_as_percent_of_the_mean_size": 62.6, "mean_absolute_difference_in_changes_between_members_as_percent_of_their_mean_size": 40.5}}}]}